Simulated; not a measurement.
{"formula": "HoIrGe2", "space_group": "Immm", "property": "orbital make-up of the electronic states", "method": {"name": "r²SCAN, with Löwdin's projections of the states", "program": "our DFT code", "known_error": "In our tests on 61 crystals, our DFT code and VASP agreed within 0.05 eV on a centre and 1 point on a share nine times in ten, but another choice of orbitals often changes a share by 10 to 60% of itself, and typically moves a centre by 0.1 eV, or by 0.3 for an early metal's d and 0.7 for a metal's p."}, "notes": ["Our DFT code projects the states on free atoms' orbitals, made orthogonal by Löwdin's method, and our own script averages over energy, so counts and shares are approximate.", "A shell's centre is the mean energy of the middle 80% of its filled states, over all its element's atoms, and its marks are the means around their 10% and 90% points. Its count includes its share of the bonds, so a formally empty shell has one too.", "Energies are from the Fermi level, and states are counted down to −12 eV, or −17 for Ho 5d, Ge 4s and Ge 4p. A shell may have gaps between its marks, so its centre is a mean and needn't be a level. Weight in a distant band can pull a mark far out, and the centre too.", "Densities of states are of both spins, and are converged to about 5%, except beside narrow peaks and in dips. Those at the Fermi level are averaged over about 0.1 eV, so beside a steep edge they take in its tail.", "The rest of the states lies in shells that aren't named, such as most elements' outer s, or in no orbital, as between the atoms. Most metals' empty p shells aren't projected on, so their neighbours' counts and shares take in part of that weight.", "The d shell of Ho is wide enough to take in part of the neighbours' states, so its weight in the filled states and at the Fermi level can be too high.", "These states are calculated without spin–orbit coupling, which would split Ir 5d.", "The remaining notes are on the crystal's structure and ground state.", "Ho is calculated as trivalent, with its 4f electrons held in the core, so their moment and levels are left out. Its PAW file is pslibrary's, regenerated with an added f projector that was set by agreement with VASP.", "The ground state's values with spin–orbit coupling are our DFT code's without it, plus the changes that VASP finds in r²SCAN, since our DFT code can't add it with our PAW files that hold 4f electrons in the core."], "structure": {"cell": {"a": 4.236, "b": 8.814, "c": 16.04}, "sites": [["Ho", "4g", 0, 0.2394, 0], ["Ho", "4i", 0, 0, 0.2055], ["Ir", "8l", 0, 0.2488, 0.3551], ["Ge", "4i", 0, 0, 0.4228], ["Ge", "4j", 0.5, 0, 0.0765], ["Ge", "8l", 0, 0.3464, 0.2016]], "relaxed_in": "r²SCAN", "starting_structure": "a measured one from the Crystallography Open Database"}, "values": {"filled_shells": {"Ho 5d": {"electrons_per_atom": 2.1, "centre_eV": -2.99, "lower_mark_eV": -8.7, "upper_mark_eV": -0.5}, "Ir 5d": {"electrons_per_atom": 8.1, "centre_eV": -3.22, "lower_mark_eV": -5.5, "upper_mark_eV": -1.3}, "Ge 4s": {"electrons_per_atom": 1.4, "centre_eV": -9.12, "lower_mark_eV": -11.2, "upper_mark_eV": -3.8}, "Ge 4p": {"electrons_per_atom": 2.8, "centre_eV": -3.57, "lower_mark_eV": -7.3, "upper_mark_eV": -0.9}}, "states_at_the_fermi_level_per_eV_per_atom": 0.28, "mean_states_per_eV_per_atom_in_ranges_from_the_fermi_level": {"−1.5 to 0 eV": 0.51, "−0.3 to 0 eV": 0.32, "0 to 0.3 eV": 0.3, "0 to 1.5 eV": 0.27}, "shares_at_the_fermi_level_percent": {"Ho 5d": 33, "Ge 4p": 31, "Ir 5d": 26, "Ge 4s": 4, "the rest": 6}, "states_at_the_fermi_level_per_eV_per_atom_of_its_element": {"Ho 5d": 0.37, "Ir 5d": 0.29, "Ge 4s": 0.021, "Ge 4p": 0.18}}, "ground_state": {"method": "r²SCAN", "program": "our DFT code", "energy_above_hull_meV_per_atom": 0, "magnetic_order_without_4f_moments": "none"}, "notes_on_the_results": {"notes": ["Within 1.5 eV of the Fermi level the density of states, per eV and atom and averaged over about 0.1 eV, is highest (0.70) at −0.90 eV. Within 1.5 eV of the Fermi level it is lowest (0.18) at +1.40 eV."]}, "run_times": {"this_property": ["Our DFT code, r²SCAN single point with density of states (16 atoms, 9×9×9 k-mesh, 16×16×16 k-mesh for the density of states): 2.7 min on 16 vCPUs (AMD EPYC)."]}}